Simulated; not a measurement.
{"formula": "Tl2ZnI4", "space_group": "P2_1", "property": "spontaneous polarisation and its reversal", "method": {"name": "r²SCAN+rVV10, by the Berry phase along a path from a relaxed non-polar structure, at 0 K", "program": "The DFT code, with our own scripts for that structure, the path, the branch and the barrier", "known_error": "In our tests on 22 ferroelectric phases, the polarisation at 0 K was typically 28% from the one measured at finite temperature and usually too high, by half or more in all five with barriers under 5 meV per atom. At worst it was 6.6 times the measured one in SrBi₂Ta₂O₉ and 3.5 times in Sn₂P₂S₆, or 1.9 and 2.3 times other published values, which we took up only after seeing those misses. No measurement tests the barrier or the field."}, "notes": ["The polarisation is the change from the reference, a non-polar structure halfway to the reversed crystal, on the one branch that the Berry phase follows over 6 points of a path from there to the crystal, which are interpolated and not relaxed. It is the charge that this route carries, and one that moves other atoms, or turns whole molecules, can give another size or the opposite sign.", "The reference was relaxed with its symmetry held, and is given with its own axes, origin and order of sites.", "The shifts of the crystal's sites run from the reference to the crystal, and are measured from the mean of the I atoms.", "The reference is the top of the path. Another route could be easier.", "The ideal field comes from the path's steepest slope of the energy against the polarisation, with the whole crystal turning over at once. Real crystals switch at far lower fields, by moving the walls between domains, if they don't break down first.", "Of six far references that were found, DFT was given only the two that a learned potential, PET-OMat, chose after relaxing each itself. No value here is the potential's.", "References were sought only in the crystal's primitive cell. An antipolar order that needs a larger cell wasn't tried, and could lie far lower, even below the crystal.", "The tests that give the known error had no compound of Tl.", "The values leave out spin–orbit coupling.", "The remaining notes are on the crystal's structure and ground state.", "Without spin–orbit coupling, the gap in r²SCAN+rVV10 of a halide of Tl or Pb is typically about 10% too narrow.", "With spin–orbit coupling a gap in r²SCAN+rVV10 is usually too narrow, so it needn't be nearer the real one than the gap without."], "caution": "Some of these results are doubtful; see the notes after them.", "values": {"spontaneous_polarisation_μC_per_cm2": 6.8, "switching_barrier_upper_bound_meV_per_atom": 3.7, "polar_well_depth_upper_bound_meV_per_atom": 3.7, "ideal_switching_field_upper_bound_MV_per_cm": 3.5, "its_components_along_the_axes_μC_per_cm2": {"b": -6.8}, "quanta_between_branches_μC_per_cm2": {"b": 23.7}, "shifts_along_the_polarisation_Å": {"Tl1": 0.39, "Tl2": 0.47, "Zn": 0.03, "I1": 0.17, "I2": 0.2, "I3": -0.22, "I4": -0.16}, "reference_band_gap_eV": 3.08, "reference_energy_above_the_crystal_meV_per_atom": 3.7, "reference_structure": {"space_group": "P2_1/m", "cell": {"a": 7.58, "b": 7.888, "c": 9.517, "beta": 108.41}, "sites": [["Tl", "2e", 0.2205, 0.25, 0.0502], ["Tl", "2e", 0.2562, 0.25, 0.5712], ["Zn", "2e", 0.7845, 0.25, 0.2038], ["I", "2e", 0.5802, 0.25, 0.377], ["I", "2e", 0.6025, 0.25, 0.9217], ["I", "4f", 0.0149, 0.5063, 0.268]]}}, "structure": {"cell": {"a": 7.706, "b": 8.009, "c": 9.214, "beta": 107.61}, "sites": [["Tl", "2a", 0.2321, 0, 0.0566], ["Tl", "2a", 0.2506, 0.9899, 0.5647], ["Zn", "2a", 0.2159, 0.5452, 0.8005], ["I", "2a", 0.0243, 0.2712, 0.7487], ["I", "2a", 0.0345, 0.2799, 0.2679], ["I", "2a", 0.4044, 0.576, 0.0864], ["I", "2a", 0.4123, 0.5689, 0.615]], "relaxed_in": "r²SCAN+rVV10", "starting_structure": "a measured one from the Crystallography Open Database"}, "ground_state": {"method": "r²SCAN+rVV10", "program": "dft", "energy_above_hull_meV_per_atom": 1, "magnetic_order": "none"}, "notes_on_the_results": {"notes": ["The path has a gap at every point that was calculated.", "The search went on to far references, which take a large shear, or a shift of over 1.2 Å for some atom or 0.56 Å as a root mean square. Their paths' values are printed only for comparison, since a real crystal may well not switch by so long a route.", "A far one, in space group Cmcm, lies 56.6 meV per atom above the crystal. Its unrelaxed path's barrier is 56.6 meV per atom, and it carries 6.8 μC/cm².", "A far one, in space group P2_12_12, lies 56.6 meV per atom above the crystal. Its unrelaxed path's barrier is 64.8 meV per atom, and it carries 6.8 μC/cm²."]}, "run_times": {"this_property": ["r²SCAN+rVV10 relaxation, 8 runs (14 atoms): from 7 s (3×3×3 k-mesh, 2 steps) to 42 s (3×3×3 k-mesh, 15 steps) on 16 vCPUs (AMD EPYC), summing to 2.8 min.", "r²SCAN+rVV10 single point with band energies, 10 runs (14 atoms): from 12 s (3×3×3 k-mesh, bands at 20 k-points) to 22 s (3×3×3 k-mesh, bands at 42 k-points) on 16 vCPUs (AMD EPYC), summing to 2.7 min.", "r²SCAN+rVV10 single point with band energies (14 atoms, 18 k-points, bands at 10 k-points): 21 s on 4 vCPUs (AMD EPYC).", "r²SCAN+rVV10 single point with Berry-phase polarisation, 23 runs (14 atoms, 48 k-points): 11 to 17 s each on 16 vCPUs (AMD EPYC), summing to 5.1 min.", "r²SCAN+rVV10 single point with Berry-phase polarisation, 2 runs (14 atoms, 48 k-points): 22 to 26 s each on 4 vCPUs (AMD EPYC).", "The learned potential PET-OMat, screening of polarisation-switching paths (14 atoms, 6 paths): 23 s on 4 vCPUs (Intel Xeon).", "Together these used 2.9 vCPU-hours."]}}